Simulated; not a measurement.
{"formula": "Y3VO6", "space_group": "R-3", "property": "dielectric response", "method": {"name": "r²SCAN+U (U = 1 eV on V) finite displacements for the vibrations and the Born charges, by forces and Berry phases, and HSE06 perturbation theory for the electronic permittivity, at 0 K, in its magnetic order", "program": "dft", "known_error": "In our tests of this method on magnetic insulators in which HSE06 gave a value, most of them with a U, the electronic permittivity was typically 5% from the measured one (12 crystals, whose mean errors reached 10%), and the static one typically 7% (15, many measured at room temperature, whose mean errors reached 21%)."}, "notes": ["Perturbation theory here doesn't take r²SCAN with spin, so the electronic permittivity is HSE06's, on the same structure.", "The indices and the reflectance, at normal incidence, hold well below the gap and above the vibrations, and the polarisability is by Clausius and Mossotti's relation. A single permittivity is a mean over directions, and the single index and the reflectance follow from the mean electronic permittivity. The principal indices are listed lowest first, and the birefringence is their spread.", "Tensors have x along a and y in the plane of a and b, and a Born tensor is that of the atom at its site's listed position, with a row for each direction of the field. An element's sites are numbered in the structure's order.", "The listed frequencies are harmonic, at Γ and transverse, with each degenerate set given once. Stability away from Γ wasn't calculated.", "The remaining notes are on the crystal's structure and ground state.", "In our tests on oxides, the gap in r²SCAN with a U missed measured ones by 0.5 eV on average, and was about as often too wide as too narrow.", "r²SCAN+U can choose the wrong magnetic order, or give one to a crystal that really has none."], "caution": "The crystal's structure or ground state is in some doubt; see the notes after the results.", "values": {"static_permittivity": 12.3, "electronic_permittivity": 3.81, "ionic_permittivity": 8.51, "refractive_index": 1.95, "principal_refractive_indices": [1.93, 1.964, 1.964], "birefringence": 0.033, "reflectance_below_the_gap": 0.104, "electronic_polarisability_Å3_per_formula_unit": 15.7, "static_permittivity_tensor": [[12.5, 0, 0], [0, 12.5, 0], [0, 0, 12.0]], "electronic_permittivity_tensor": [[3.86, 0, 0], [0, 3.86, 0], [0, 0, 3.73]], "born_charges_e": [{"site": "Y", "mean": 3.72, "tensor": [[3.84, 0.02, 0], [0.03, 3.71, 0.03], [-0.11, -0.01, 3.61]]}, {"site": "V1", "mean": 3.29, "tensor": [[3.04, -0.01, 0], [0.01, 3.04, 0], [0, 0, 3.8]]}, {"site": "V2", "mean": 3.43, "tensor": [[3.8, 0.13, 0], [-0.13, 3.8, 0], [0, 0, 2.71]]}, {"site": "O1", "mean": -2.43, "tensor": [[-2.46, 0.2, -0.22], [0.18, -2.87, 0.42], [-0.25, 0.51, -1.97]]}, {"site": "O2", "mean": -2.41, "tensor": [[-2.05, 0.08, -0.09], [0.13, -2.45, 0.43], [0.03, 0.37, -2.72]]}], "infrared_active_frequencies_cm-1": [109, 128, 180, 193, 237, 273, 280, 281, 316, 342, 349, 380, 386, 392, 413, 431, 466, 476, 535, 575], "permittivity_that_each_adds": [0.01, 0.05, 0.0, 0.09, 0.09, 0.67, 0.76, 0.63, 0.78, 0.19, 1.81, 0.78, 0.5, 0.44, 0.18, 1.2, 0.06, 0.1, 0.1, 0.05], "other_optical_frequencies_cm-1": [147, 167, 180, 196, 210, 247, 251, 299, 315, 375, 386, 394, 411, 422, 471, 565, 609, 634], "highest_polar_longitudinal_frequency_cm-1": 665}, "structure": {"cell": {"a": 9.382, "c": 10.703}, "sites": [["Y", "18f", 0.0426, 0.2679, 0.2019], ["V", "3a", 0, 0, 0], ["V", "3b", 0, 0, 0.5], ["O", "18f", 0.0278, 0.1847, 0.8849], ["O", "18f", 0.028, 0.2038, 0.4027]], "relaxed_in": "r²SCAN+U (U = 1 eV on V)", "starting_structure": "a calculated one from the Alexandria database"}, "ground_state": {"method": "r²SCAN+U", "program": "dft", "energy_above_hull_meV_per_atom": 22, "magnetic_order": "ferromagnetic", "kind_of_order_is_decided_in_this_method": false}, "notes_on_the_results": {"notes": ["Of the 8.51 that the ions add to the mean permittivity, 1.81 comes from the vibration at 349 cm⁻¹ (kinetic energy 66% O and 27% V), 1.20 from that at 431 cm⁻¹ (77% O and 20% V) and 0.78 from that at 380 cm⁻¹ (89% O). The lowest vibration that adds 0.1 or more is at 273 cm⁻¹ (46% V, 30% O and 24% Y), and adds 0.67. The polar vibrations' mean frequency, weighted by what each adds and taken over inverse squares, is 335 cm⁻¹.", "The lowest optical vibration's kinetic energy is 76% Y and 18% O, and the highest one's 99% O.", "The structure's symmetry forbids piezoelectricity.", "For comparison, the crystal was relaxed again and calculated wholly in PBEsol, with a U of 2.4 eV on V. Its volume there is 1.6% smaller. That gives a mean electronic permittivity of 4.45 and a static one of 13.0, with the lowest vibration at 107 cm⁻¹. That relaxation, and any run in PBEsol with phonons or Berry phases, count in this record's times, but not in its values.", "The remaining notes are on the crystal's structure and ground state.", "The magnetic order is undecided, since the lowest states are too close to rank with confidence."]}, "run_times": {"this_property": ["r²SCAN+U finite-difference Γ-point phonons with their ground state (20 atoms, 54 k-points, spin-polarised): 13 min on 16 vCPUs (AMD EPYC).", "r²SCAN+U single point with Berry-phase polarisation, 21 runs (20 atoms, 5×5×5 k-mesh, spin-polarised): 53 s to 3.0 min each on 16 vCPUs (AMD EPYC), summing to 51 min.", "HSE06 single point (20 atoms, 3×3×3 k-mesh, spin-polarised): 97 s on 16 vCPUs (AMD EPYC).", "HSE06 DFPT permittivity and Born charges with their ground state (20 atoms, 3×3×3 k-mesh, spin-polarised): 6.8 min on 32 vCPUs (AMD EPYC).", "PBEsol+U single point, 4 runs (20 atoms, spin-polarised): from 8 s (3×3×3 k-mesh, light settings) to 16 s (54 k-points) on 4 vCPUs (AMD EPYC), summing to 48 s.", "PBEsol+U single point (20 atoms, 160 k-points, spin-polarised): 11 s on 16 vCPUs (AMD EPYC).", "PBEsol+U search for the lowest filling of the orbitals, 2 runs (20 atoms, 3×3×3 k-mesh, spin-polarised, light settings): 8 s to 1.9 min each on 4 vCPUs (AMD EPYC).", "PBEsol+U relaxation (20 atoms, 54 k-points, spin-polarised, 5 steps): 16 s on 16 vCPUs (AMD EPYC).", "PBEsol+U single point with band energies, 2 runs (20 atoms, 160 k-points, spin-polarised): 18 s (bands at 56 k-points) and 20 s (bands at 60 k-points) on 16 vCPUs (AMD EPYC).", "PBEsol+U DFPT Γ-point phonons, permittivity and Born charges with their ground state (20 atoms, 54 k-points, spin-polarised): 7.6 min on 16 vCPUs (AMD EPYC).", "Together these used 24 vCPU-hours."]}}